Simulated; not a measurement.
{"material": "amorphous SiO₂/largely crystalline HfO₂ with an oxide layer of 75% Nb and 25% Al", "family": "dipole layers between amorphous silica and largely crystalline hafnia", "design": {"dopant": "Nb", "codopant": "Al", "share": 25}, "added_cations_1e14_per_cm2": {"Al": 1.81, "Nb": 5.44}, "method": "Learned potentials made this structure. NEP89 quenched the two films, and PET-MAD relaxed them, and then, with every mass set to 25 u, melted the middle of the stack at 5000 K, held it at 3200 K for 4.5 ps, cooled it to 1400 K in 9 ps and then to 100 K, and relaxed it. r²SCAN at 500 eV (PAW, Γ point, dipole correction) then relaxed it for up to 12 steps, towards 0.12 eV/Å. Atoms tagged 0 stayed where the potentials put them, and those tagged 2 moved as one body. The undoped stacks' and crystalline oxides' values were calculated beforehand in the DFT code, with the same PAW files. A threshold shift is the vacuum step of a blank, which is the same stack with a layer of HfO₂, less this stack's.", "check_against_measurements": "This method missed its check: for six elements, differences between mean shifts were 0.32 V off, where 0.25 was allowed and predicting no change gives 0.44. That supports a large change's direction, and not its size. The other quantities are unchecked. Measured with Al alone, in other stacks: +40 mV for each 10¹⁴/cm² (Suarez-Segovia et al., IEEE Electron Device Letters), and +0.12 V for 0.56 nm of its oxide (Zheng et al., IEEE Transactions on Electron Devices, 2022). No measured shift was compared for Nb.", "limits": "There is no silicon channel, gate metal or fixed charge, and the layer was put at the interface by hand. The potentials have no explicit long-range electrostatics. PET-MAD's energies favour large dipoles more than r²SCAN's do, so it probably exaggerates differences between layers. The slab's free faces can set its gap. The melt's height is fixed by an assumed volume for each oxide, which the added thickness mostly repeats.", "note": "This is one small glass. Its step scatters from glass to glass by 0.6 to 1.2 V, depending on the layer, so only the mean of many is a prediction. A state's shares are as the DFT code divides it among the atoms, and another division would give other shares.", "zero_of_the_shifts": "The blank only adds HfO₂ to HfO₂, which should shift nothing, yet its vacuum step lies 0.26 ± 0.05 V from that of the stack with no layer, for an unknown cause. So the zero of these shifts is unsure by about that much, and those from the blank were mostly more negative than the measured ones. This layer's mean shift is negative from the blank and positive from the stack with no layer, so the calculation doesn't show which way it moves a threshold.", "threshold_shift_of_all_cells_V": {"mean": -0.023, "standard_error": 0.067, "cells": 127, "mean_from_the_stack_with_no_layer": 0.238}, "r2SCAN": {"vacuum_step_hafnia_less_silica_eV": -0.311, "slab_gap_eV": 2.963, "highest_filled_state_shares": {"O": 0.95, "Si": 0.0, "Hf": 0.04, "Al": 0.0, "Nb": 0.01}, "lowest_empty_state_shares": {"O": 0.34, "Si": 0.02, "Hf": 0.03, "Al": 0.0, "Nb": 0.61}, "threshold_shift_V": -1.329, "largest_force_left_eV_per_angstrom": 0.084, "dopants": {"Al": {"effective_coordination_number": 3.38, "oxygen_bond_angstrom": 1.746, "share_of_its_oxygens_on_Si": 0.67, "share_of_its_oxygens_on_Hf": 0.33}, "Nb": {"effective_coordination_number": 4.78, "oxygen_bond_angstrom": 1.909, "share_of_its_oxygens_on_Si": 0.42, "share_of_its_oxygens_on_Hf": 0.5}}, "Si_O_Si_bridges": 40, "oxygens_on_one_Si": 16, "O_O_bonds": 0}, "HSE06_on_that_structure": {"vacuum_step_hafnia_less_silica_eV": -0.379, "slab_gap_eV": 4.022}, "structure_from_the_learned_potentials": {"cell_angstrom": [10.5, 10.5, 29.0], "elements": "O O Si O Si O Si O O O O Si O Si O O Si O O O O O O Si O O O O Si O O O Si Si Si O O Si O O Si O Si O O Si Si O O Si O Si Si O Si Si O O O O O O O O O O O Si O O Si Si O O Hf Hf O O O Hf Hf O O O O Hf Hf O Hf O Hf Hf O O O O O O O Hf Hf O O O O O O O O O Hf Hf O O O Hf Hf O O Hf O Hf O O O O Hf O Hf Hf O Hf Hf O O O O O Hf O Hf O O O O O O Al Nb O O O O Nb O O Nb O O Al Nb O Nb O O O O O Nb O", "tags": "00001100111011010101000000110000100001011011001110101111010001100100101011122122111212212221211121221111211112211212122221222111222112221212122111111111111111111111111111", "positions_angstrom": [[2.664, 7.051, 7.31], [5.564, 3.476, 7.781], [6.219, 0.589, 6.811], [2.446, 10.055, 8.721], [4.102, 3.868, 11.561], [6.306, 9.306, 9.58], [6.163, 3.412, 6.281], [1.375, 8.033, 5.277], [8.86, 9.09, 14.708], [6.904, 6.718, 9.861], [0.287, 3.828, 12.54], [8.824, 4.387, 7.099], [4.25, 7.369, 9.508], [5.985, 1.561, 14.655], [7.292, 1.156, 7.923], [0.488, 5.88, 10.927], [5.41, 6.345, 5.787], [1.89, 7.598, 12.37], [6.736, 7.254, 5.478], [9.0, 9.962, 9.283], [0.376, 8.959, 7.529], [8.032, 5.595, 7.779], [9.531, 3.603, 8.339], [0.558, 3.048, 8.361], [3.46, 4.846, 8.36], [6.916, 9.828, 6.077], [2.726, 3.227, 19.348], [7.009, 1.674, 13.386], [0.179, 8.973, 5.93], [4.008, 6.889, 5.093], [3.392, 2.081, 8.382], [5.607, 4.732, 5.464], [1.057, 4.351, 11.217], [7.649, 8.38, 6.269], [3.836, 6.4, 8.237], [9.908, 4.815, 5.958], [5.872, 1.86, 5.814], [7.723, 5.601, 15.204], [5.21, 6.528, 7.386], [0.809, 8.674, 10.243], [7.302, 0.362, 12.433], [7.77, 8.082, 7.879], [5.74, 7.846, 10.12], [9.541, 7.301, 9.309], [9.162, 8.438, 5.631], [3.307, 0.58, 7.759], [8.074, 6.816, 8.784], [9.939, 1.67, 14.826], [0.662, 3.984, 15.82], [0.934, 4.253, 5.853], [2.637, 4.553, 11.465], [4.21, 3.451, 8.645], [7.431, 0.067, 9.373], [4.562, 0.869, 14.188], [10.113, 8.803, 8.971], [9.652, 9.26, 13.308], [0.987, 2.714, 5.231], [4.697, 3.43, 10.146], [1.383, 4.032, 7.382], [1.86, 5.415, 5.22], [4.829, 0.07, 7.507], [0.966, 3.298, 9.93], [7.194, 0.795, 10.817], [2.594, 0.757, 6.304], [7.766, 3.491, 6.299], [8.592, 4.346, 14.651], [0.278, 0.039, 5.424], [2.464, 6.873, 5.69], [2.896, 0.079, 11.725], [0.528, 1.597, 7.613], [0.552, 7.395, 11.496], [1.073, 1.298, 6.083], [5.991, 8.879, 18.727], [2.531, 7.045, 15.859], [5.919, 7.119, 17.691], [2.439, 8.685, 23.486], [0.969, 8.688, 22.092], [10.224, 4.552, 18.478], [8.94, 8.696, 21.885], [2.441, 1.683, 23.485], [5.104, 9.393, 14.698], [5.942, 8.187, 16.006], [4.627, 6.908, 20.246], [1.294, 10.437, 23.907], [7.602, 0.006, 19.836], [2.44, 5.181, 23.483], [10.357, 3.435, 22.37], [9.841, 7.047, 20.287], [7.694, 5.187, 23.47], [3.738, 6.934, 23.856], [5.103, 6.936, 22.38], [4.144, 1.724, 19.684], [3.737, 10.434, 23.861], [4.424, 5.36, 14.614], [8.506, 9.027, 17.708], [2.205, 5.545, 18.605], [8.94, 1.686, 21.888], [1.888, 8.527, 19.05], [0.972, 5.184, 22.087], [5.101, 10.436, 22.383], [3.974, 8.846, 19.665], [1.489, 1.52, 17.021], [4.937, 10.463, 20.395], [7.555, 6.741, 19.006], [3.686, 8.69, 21.9], [0.492, 9.672, 16.697], [3.948, 7.801, 17.875], [5.328, 1.453, 18.157], [0.282, 1.967, 19.134], [6.215, 8.687, 22.087], [5.104, 3.435, 22.38], [1.282, 3.437, 17.895], [8.252, 1.444, 17.781], [6.218, 1.684, 22.093], [8.236, 3.493, 20.032], [10.359, 6.936, 22.369], [0.99, 0.072, 18.528], [8.99, 6.939, 23.838], [6.547, 10.434, 23.905], [7.692, 8.687, 23.472], [8.943, 5.188, 21.885], [1.192, 0.63, 15.249], [1.293, 3.436, 23.907], [8.989, 10.438, 23.848], [3.69, 1.682, 21.899], [3.131, 3.721, 16.671], [8.832, 1.662, 19.641], [10.105, 10.13, 20.005], [7.695, 1.685, 23.476], [10.355, 10.438, 22.373], [3.738, 3.431, 23.856], [8.478, 8.65, 19.772], [6.77, 0.177, 17.818], [6.218, 5.187, 22.086], [6.548, 3.439, 23.901], [1.296, 6.933, 23.901], [2.82, 0.255, 19.186], [8.988, 3.437, 23.841], [8.888, 5.33, 19.642], [3.689, 5.182, 21.9], [3.876, 5.0, 19.73], [0.971, 1.687, 22.091], [6.549, 6.938, 23.9], [0.357, 7.485, 14.768], [4.869, 5.279, 17.967], [0.677, 9.734, 13.677], [4.107, 7.82, 13.827], [2.277, 9.772, 10.402], [5.304, 6.461, 13.172], [6.384, 0.361, 15.716], [0.19, 7.172, 17.422], [5.505, 7.691, 11.695], [6.572, 5.379, 16.316], [9.558, 8.252, 16.308], [4.165, 2.63, 12.492], [7.015, 6.292, 13.878], [4.72, 4.354, 16.145], [1.944, 1.849, 13.94], [8.613, 6.66, 15.99], [3.268, 1.269, 12.982], [10.252, 3.413, 14.4], [5.121, 5.035, 12.031], [2.009, 8.083, 14.317], [9.75, 7.965, 12.265], [5.758, 2.946, 15.409], [2.859, 9.686, 15.04], [8.864, 10.408, 12.485], [5.067, 3.492, 20.302], [2.04, 7.159, 17.71], [6.342, 9.723, 13.098]]}, "structure_after_r2SCAN": {"cell_angstrom": [10.5, 10.5, 29.0], "elements": "O O Si O Si O Si O O O O Si O Si O O Si O O O O O O Si O O O O Si O O O Si Si Si O O Si O O Si O Si O O Si Si O O Si O Si Si O Si Si O O O O O O O O O O O Si O O Si Si O O Hf Hf O O O Hf Hf O O O O Hf Hf O Hf O Hf Hf O O O O O O O Hf Hf O O O O O O O O O Hf Hf O O O Hf Hf O O Hf O Hf O O O O Hf O Hf Hf O Hf Hf O O O O O Hf O Hf O O O O O O Al Nb O O O O Nb O O Nb O O Al Nb O Nb O O O O O Nb O", "tags": "00001100111011010101000000110000100001011011001110101111010001100100101011122122111212212221211121221111211112211212122221222111222112221212122111111111111111111111111111", "positions_angstrom": [[2.664, 7.051, 7.31], [5.564, 3.476, 7.781], [6.219, 0.589, 6.811], [2.446, 10.055, 8.721], [4.187, 3.99, 11.518], [6.325, 9.351, 9.508], [6.163, 3.412, 6.281], [1.375, 8.033, 5.277], [9.02, 9.169, 14.585], [6.9, 6.74, 9.833], [0.386, 3.895, 12.444], [8.824, 4.387, 7.099], [4.264, 7.392, 9.48], [6.152, 1.604, 14.536], [7.292, 1.156, 7.923], [0.586, 5.941, 10.817], [5.41, 6.345, 5.787], [2.034, 7.749, 12.145], [6.736, 7.254, 5.478], [9.01, 9.987, 9.237], [0.376, 8.959, 7.529], [8.032, 5.595, 7.779], [9.531, 3.603, 8.339], [0.558, 3.048, 8.361], [3.46, 4.846, 8.36], [6.916, 9.828, 6.077], [2.978, 3.271, 19.155], [7.178, 1.732, 13.274], [0.179, 8.973, 5.93], [4.008, 6.889, 5.093], [3.392, 2.081, 8.382], [5.607, 4.732, 5.464], [1.143, 4.417, 11.134], [7.649, 8.38, 6.269], [3.836, 6.4, 8.237], [9.908, 4.815, 5.958], [5.872, 1.86, 5.814], [7.917, 5.632, 14.989], [5.21, 6.528, 7.386], [0.812, 8.744, 10.186], [7.438, 0.418, 12.328], [7.77, 8.082, 7.879], [5.758, 7.899, 10.069], [9.55, 7.319, 9.289], [9.162, 8.438, 5.631], [3.307, 0.58, 7.759], [8.085, 6.82, 8.782], [10.04, 1.676, 14.749], [0.834, 4.009, 15.693], [0.934, 4.253, 5.853], [2.718, 4.647, 11.348], [4.21, 3.451, 8.645], [7.452, 0.093, 9.328], [4.711, 0.954, 14.064], [10.113, 8.828, 8.959], [9.778, 9.316, 13.175], [0.987, 2.714, 5.231], [4.704, 3.361, 10.141], [1.383, 4.032, 7.382], [1.86, 5.415, 5.22], [4.829, 0.07, 7.507], [1.012, 3.316, 9.899], [7.25, 0.862, 10.738], [2.594, 0.757, 6.304], [7.766, 3.491, 6.299], [8.775, 4.35, 14.503], [0.278, 0.039, 5.424], [2.464, 6.873, 5.69], [3.01, 0.255, 11.63], [0.528, 1.597, 7.613], [0.636, 7.45, 11.393], [1.073, 1.298, 6.083], [6.16, 8.964, 18.439], [2.687, 7.122, 15.676], [6.131, 7.158, 17.481], [2.712, 8.734, 23.266], [1.241, 8.738, 21.872], [10.483, 4.602, 18.348], [9.212, 8.746, 21.665], [2.714, 1.733, 23.265], [5.231, 9.454, 14.548], [6.093, 8.165, 15.75], [4.905, 6.958, 20.02], [1.566, 10.486, 23.687], [7.855, 0.047, 19.629], [2.713, 5.231, 23.263], [10.629, 3.484, 22.15], [10.08, 7.089, 20.07], [7.966, 5.236, 23.25], [4.011, 6.983, 23.636], [5.376, 6.985, 22.16], [4.404, 1.774, 19.485], [4.01, 10.484, 23.641], [4.618, 5.399, 14.436], [8.716, 9.062, 17.514], [2.443, 5.593, 18.412], [9.212, 1.735, 21.668], [2.115, 8.584, 18.858], [1.244, 5.233, 21.867], [5.374, 10.485, 22.163], [4.219, 8.9, 19.448], [1.712, 1.546, 16.848], [5.203, 10.511, 20.172], [7.776, 6.819, 18.808], [3.958, 8.739, 21.68], [0.715, 9.675, 16.536], [4.153, 7.802, 17.676], [5.597, 1.559, 17.961], [0.542, 2.014, 18.966], [6.488, 8.736, 21.867], [5.377, 3.484, 22.16], [1.506, 3.475, 17.736], [8.523, 1.488, 17.573], [6.49, 1.733, 21.873], [8.438, 3.539, 19.814], [10.631, 6.985, 22.149], [1.253, 0.109, 18.348], [9.263, 6.988, 23.618], [6.82, 10.483, 23.685], [7.965, 8.736, 23.252], [9.216, 5.237, 21.665], [1.296, 0.674, 15.11], [1.566, 3.485, 23.687], [9.261, 10.488, 23.628], [3.962, 1.732, 21.679], [3.339, 3.755, 16.478], [9.084, 1.725, 19.436], [10.362, 10.182, 19.809], [7.968, 1.734, 23.256], [10.628, 10.488, 22.153], [4.01, 3.48, 23.636], [8.747, 8.696, 19.584], [7.015, 0.251, 17.644], [6.49, 5.236, 21.866], [6.821, 3.488, 23.681], [1.568, 6.982, 23.681], [3.098, 0.301, 18.948], [9.261, 3.486, 23.621], [9.099, 5.38, 19.445], [3.962, 5.231, 21.68], [4.111, 5.045, 19.541], [1.244, 1.736, 21.871], [6.822, 6.987, 23.68], [0.536, 7.528, 14.569], [5.098, 5.304, 17.773], [0.815, 9.793, 13.496], [4.22, 7.874, 13.686], [2.325, 9.807, 10.427], [5.462, 6.521, 13.071], [6.533, 0.378, 15.569], [0.374, 7.179, 17.261], [5.577, 7.833, 11.639], [6.769, 5.434, 16.105], [9.766, 8.265, 16.14], [4.256, 2.879, 12.605], [7.229, 6.296, 13.643], [4.931, 4.386, 15.99], [2.007, 1.952, 13.825], [8.81, 6.7, 15.767], [3.394, 1.426, 12.911], [10.427, 3.401, 14.29], [5.209, 5.211, 11.795], [2.179, 8.174, 14.142], [9.838, 7.979, 12.187], [5.997, 2.986, 15.305], [3.002, 9.774, 14.868], [8.996, 10.448, 12.323], [5.317, 3.552, 20.083], [2.238, 7.206, 17.532], [6.478, 9.787, 12.98]]}, "run_times": ["melt and quench of 2 cells with the learned potential PET-MAD, 64 runs (170 atoms): 2,141 to 6,332 s each on 4 vCPUs (AMD EPYC, Intel Xeon).", "r²SCAN relaxation, 128 runs (170 atoms): 119 to 1,205 s each on 16 vCPUs (AMD EPYC, Intel Xeon).", "HSE06 single point, 4 runs (170 atoms): 407 to 812 s each on 16 vCPUs (AMD EPYC)."]}